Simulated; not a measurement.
{"formula": "Ca2MnNi4As3", "space_group": "P-4m2", "property": "plasma frequency and Fermi velocity", "method": {"name": "r²SCAN", "program": "The DFT code and BoltzTraP2 26.3.1", "known_error": "In our tests on 28 metals, its plasma frequencies missed the measured ones by 13% in the median and were mostly too high, most of all in the magnets Fe and FeSn, at 1.7 and 2.6 times the measured."}, "notes": ["BoltzTraP2 interpolated the bands from 440 irreducible k-points. The sums over the Fermi surface are at 300 K, without spin–orbit coupling. The plasma frequency is Drude's, unscreened. All electrons are taken to have one mean free path λ, which isn't calculated. Correlations that make electrons heavier are left out.", "These are the figures of the magnetic order that is given, and can change much with that order.", "The remaining notes are on the crystal's structure and ground state.", "r²SCAN can give a metal moments that are too large, or that the real one lacks, and can choose the wrong order."], "structure": {"cell": {"a": 4.033, "c": 9.805}, "sites": [["Ca", "2g", 0, 0.5, 0.2575], ["Mn", "1a", 0, 0, 0], ["Ni", "1c", 0.5, 0.5, 0.5], ["Ni", "1d", 0, 0, 0.5], ["Ni", "2g", 0, 0.5, 0.8682], ["As", "1b", 0.5, 0.5, 0], ["As", "2g", 0, 0.5, 0.631]], "relaxed_in": "r²SCAN", "starting_structure": "a calculated one from the Alexandria database"}, "values": {"plasma_frequency_eV": 2.72, "rms_fermi_velocity_1e5_m_per_s": 2.88, "resistivity_times_mean_free_path_1e-16_ohm_m2": 20.3, "lowest_plasma_frequency_eV": 2.55, "highest_plasma_frequency_eV": 2.8, "resistivity_times_mean_free_path_along_best_axis_1e-16_ohm_m2": 19.0, "resistivity_times_mean_free_path_along_worst_axis_1e-16_ohm_m2": 23.5}, "ground_state": {"method": "r²SCAN", "program": "dft", "energy_above_hull_meV_per_atom": 57, "magnetic_order": "antiferromagnetic"}, "notes_on_the_results": {"notes": ["The plasma frequency is 2.80 eV in the ab plane and 2.55 along c, with a root mean square of 2.72. On their own k-mesh, these sums have 0.55 states per eV and atom at the Fermi level.", "The resistivity times λ is 19.0 × 10⁻¹⁶ Ω m² in the ab plane and 23.5 along c, with a harmonic mean of 20.3."]}, "run_times": {"this_property": ["r²SCAN single point with band energies, 8 runs (20 atoms, 294 k-points, spin-polarised): from 62 s (bands at 32 k-points) to 4.5 min (bands at 320 k-points) on 16 vCPUs (AMD EPYC), summing to 22 min.", "BoltzTraP2, band interpolation and Boltzmann transport, 4 runs (20 atoms, 18 bands): from 3 s (32 irreducible k-points) to 5 s (440 irreducible k-points) on 4 vCPUs (Intel Xeon), summing to 16 s.", "Together these used 5.9 vCPU-hours."]}}